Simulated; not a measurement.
{"formula": "Fr2(NO2)(NO3)", "space_group": "Ima2", "property": "band gap", "method": {"name": "HSE06, without phonons or spin–orbit coupling, but for the values that name the coupling", "program": "dft", "known_error": "In our tests on crystals other than halides to which it gave 4 to 6 eV, HSE06 missed 14 measured band gaps by 0.4 eV on average, nearly always too narrow, and 28 edges of absorption by as much, either way."}, "notes": ["The nitrite ion also absorbs light near 3.5 eV, by an excitation within the ion, which a band gap leaves out (in water at 354 nm: Holliman et al., 2017, Sci. Rep. 7, 11105).", "HSE06's band edges were sought on its k-mesh, at points where the ground state's bands lie at or near their edges, and where its own levels pointed to a narrower gap. So a place that symmetry doesn't fix is usually taken from those bands, and is only rough.", "The change that spin–orbit coupling makes to the gap is from HSE06 made self-consistent with it.", "Coordinates of k are in the reciprocal axes of the conventional cell.", "The remaining notes are on the crystal's structure and ground state.", "Nearly all the compounds of Fr from which the hull is built are copies of like elements' compounds, so a missing competing phase is likelier than usual."], "structure": {"cell": {"a": 17.778, "b": 6.737, "c": 6.118}, "sites": [["Fr", "8c", 0.1158, 0.0056, 0], ["N", "4a", 0, 0, 0.5061], ["N", "4b", 0.25, 0.0285, 0.5455], ["O", "4b", 0.25, 0.1759, 0.6721], ["O", "8c", 0.0009, 0.6569, 0.8947], ["O", "8c", 0.1887, 0.5448, 0.9843]], "relaxed_in": "r²SCAN", "starting_structure": "a guess, made by putting other elements into another crystal's structure, with its cell estimated from like compounds, by learned potentials and a fit to DFT's volumes"}, "values": {"band_gap_eV": 4.24, "gap_type": "indirect", "valence_top_at": "near k = (0, 0.33, 0)", "conduction_bottom_at": "zone-boundary point k = (0, 0.5, 0.5)", "least_direct_gap_eV": 4.29, "least_direct_gap_at": "zone-boundary point k = (0, 0.5, 0.5)", "band_gap_with_spin_orbit_eV": 4.24, "least_direct_gap_with_spin_orbit_eV": 4.29}, "ground_state": {"method": "r²SCAN", "program": "dft", "energy_above_hull_meV_per_atom": 9, "band_gap_eV": 2.86, "band_gap_with_spin_orbit_eV": 2.86, "magnetic_order": "none"}, "run_times": {"this_property": ["HSE06 single point with band energies (18 atoms, 32 k-points, bands at 5 k-points): 47 s on 32 vCPUs (Intel Xeon).", "HSE06 single point with band energies (18 atoms, 9 k-points, bands at 2 k-points): 24 s on 16 vCPUs (Intel Xeon).", "HSE06+SOC single point with band energies (18 atoms, 9 k-points, bands at 2 k-points): 10 min on 32 vCPUs (Intel Xeon).", "Together these used 6.0 vCPU-hours."]}}